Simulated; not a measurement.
{"material": "amorphous B₀.₅Si₀.₅O₀.₃₉N₀.₉₁ on InGaAs₂", "family": "amorphous insulators on silicon, germanium and other cubic channels", "design": {"channel": "InGaAs2", "host": "Si", "guest": "B", "share": 0.5, "nitrogen": 0.7}, "what": "one periodic stack of amorphous B₀.₅Si₀.₅O₀.₃₉N₀.₉₁ and InGaAs₂(001), with two interfaces", "formula": "Ga24In24As40B42N82O36Si42", "method": "A stack is periodic, with two abrupt interfaces on InGaAs₂(001), and has no native oxide, interlayer, hydrogen or fixed charge. Both of the channel's faces end in Ga and In. The insulator has just enough extra anions to take the electrons of the faces' cut bonds. The channel is an unstrained, ordered cell of eight atoms, and not a random alloy. The insulator was melted and quenched between the faces by the learned potential PET-MAD, with every mass set to 25 u, under restraints that keep the channel whole, its back bonds free of anions, the anions apart and the film unpolarised. Then r²SCAN relaxed it for up to about eight steps at one k-point, with the channel's inner planes held, and lined up the two sides by the potentials at their atoms. The insulator's edges are medians over 4 cells of the glass alone, which PET-MAD quenched and r²SCAN relaxed. They are from PBE0 with 1/ε∞ of exact exchange, in one snapshot of PET-MAD's zero-point and 300 K vibrations. The channel's edges are HSE06's at r²SCAN's lattice, with the valence edge raised as spin–orbit coupling raises r²SCAN's. The code is our DFT code, but for the channel's lattice and spin–orbit shift and the glass's ε∞, which are VASP's.", "check_against_measurements": {"summary": "This method failed its check, against internal photoemission from one group on 12 channels and photoemission from seven groups on silicon. Between channels, a change in the insulator's conduction edge over the channel's valence edge was 0.68 eV off (root mean square), where 0.5 was allowed and predicting no change gives 0.70. A change of insulator was 0.69 eV off for electrons, against 0.64, and 0.87 for holes, against 0.92. Without silica, both were about twice as far off as predicting no change. Against internal photoemission, the conduction edges of insulators other than silica lay 0.5 eV too low on silicon, on average, and 0.5 eV too high on germanium. Barriers for holes were 0.7 eV too high on average, and Al₂O₃'s and HfO₂'s on silicon 0.9 to 2.3 eV too high. Nine of the alloy channels weren't compared, SiGe among them. The channel's gap, which the barrier for electrons subtracts, is unchecked, as are the density, the permittivity and the bonds.", "properties": {}}, "caveats": ["The potential feels no long-range field, and it sets where the ions near the interface end up, and so the interface's dipole. Melting eight pairs again in r²SCAN moved their mean barriers by up to 0.7 eV, and the standard errors leave that out.", "A stack has a gap if r²SCAN gives it over 0.3 eV at its one k-point. The others are averaged in, and the mean is unsound if they are the majority.", "By our own rule, a cell is partly crystallised if its cations' strongest Bragg peak is over half a perfect crystal's. Glassy ones have 0.15 to 0.4 of it, and some lie between.", "The hybrid's gaps of these glasses can miss those of real films by about 2 eV either way. Silica's is 9.9 eV against a measured 8.9 (Afanas'ev and Stesmans, 2000)."], "this_stack": {"electron_barrier_ev": null, "hole_barrier_ev": null, "r2scan_gap_at_one_k_point_ev": 0.089}, "mean_of_all_stacks": {"electron_barrier_ev": null, "hole_barrier_ev": null, "percent_with_a_gap": 20.0}, "partly_crystallised": false, "strongest_bragg_peak_of_the_cations": 0.197, "mean_atom_of_the_channel_faces": {"bonds_to_insulator_anions": 1.875, "bonds_to_insulator_cations": 0.125, "bonds_along_the_face": 0.0, "share_with_under_four_bonds": 0.375}, "largest_force_left_ev_angstrom": 0.097, "quench_ps": 13.8, "structure_from_learned_potential": {"lattice_angstrom": [[11.782, 0.0, 0.0], [0.0, 11.782, 0.0], [0.0, 0.0, 33.781]], "sites_fractional": [["Ga", 0.9652, 0.9607, 0.429], ["In", 0.2411, 0.3125, 0.4492], ["Ga", 0.9753, 0.506, 0.4342], ["In", 0.2471, 0.7265, 0.4213], ["Ga", 0.4948, 0.006, 0.432], ["In", 0.8078, 0.2843, 0.4359], ["Ga", 0.5167, 0.4761, 0.4494], ["In", 0.6969, 0.7161, 0.4251], ["As", 0.1178, 0.3963, 0.3906], ["As", 0.37, 0.1448, 0.4014], ["As", 0.1103, 0.8705, 0.3891], ["As", 0.4056, 0.6118, 0.3915], ["As", 0.6205, 0.3606, 0.3979], ["As", 0.8916, 0.1227, 0.393], ["As", 0.6059, 0.8836, 0.389], ["As", 0.8655, 0.6233, 0.3879], ["Ga", 0.0116, 0.2561, 0.3491], ["In", 0.2531, 0.0093, 0.3504], ["Ga", 0.9926, 0.7444, 0.3467], ["In", 0.2579, 0.5068, 0.3467], ["Ga", 0.4976, 0.2454, 0.3513], ["In", 0.7527, 0.004, 0.3475], ["Ga", 0.4947, 0.7468, 0.3464], ["In", 0.7372, 0.4881, 0.3473], ["As", 0.1151, 0.125, 0.3052], ["As", 0.385, 0.375, 0.3052], ["As", 0.1151, 0.625, 0.3052], ["As", 0.385, 0.875, 0.3052], ["As", 0.6151, 0.125, 0.3052], ["As", 0.885, 0.375, 0.3052], ["As", 0.6151, 0.625, 0.3052], ["As", 0.885, 0.875, 0.3052], ["Ga", 0.0, 0.0, 0.2616], ["In", 0.25, 0.25, 0.2616], ["Ga", 0.0, 0.5, 0.2616], ["In", 0.25, 0.75, 0.2616], ["Ga", 0.5, 0.0, 0.2616], ["In", 0.75, 0.25, 0.2616], ["Ga", 0.5, 0.5, 0.2616], ["In", 0.75, 0.75, 0.2616], ["As", 0.1151, 0.375, 0.218], ["As", 0.385, 0.125, 0.218], ["As", 0.1151, 0.875, 0.218], ["As", 0.385, 0.625, 0.218], ["As", 0.6151, 0.375, 0.218], ["As", 0.885, 0.125, 0.218], ["As", 0.6151, 0.875, 0.218], ["As", 0.885, 0.625, 0.218], ["Ga", 0.0, 0.25, 0.1744], ["In", 0.25, 0.0, 0.1744], ["Ga", 0.0, 0.75, 0.1744], ["In", 0.25, 0.5, 0.1744], ["Ga", 0.5, 0.25, 0.1744], ["In", 0.75, 0.0, 0.1744], ["Ga", 0.5, 0.75, 0.1744], ["In", 0.75, 0.5, 0.1744], ["As", 0.1151, 0.125, 0.1308], ["As", 0.385, 0.375, 0.1308], ["As", 0.1151, 0.625, 0.1308], ["As", 0.385, 0.875, 0.1308], ["As", 0.6151, 0.125, 0.1308], ["As", 0.885, 0.375, 0.1308], ["As", 0.6151, 0.625, 0.1308], ["As", 0.885, 0.875, 0.1308], ["Ga", 0.9969, 0.9993, 0.0857], ["In", 0.252, 0.2513, 0.0878], ["Ga", 0.98, 0.5164, 0.0895], ["In", 0.2474, 0.7544, 0.0902], ["Ga", 0.5042, 0.9983, 0.0867], ["In", 0.7565, 0.2479, 0.0852], ["Ga", 0.5049, 0.4958, 0.0891], ["In", 0.7473, 0.7563, 0.0851], ["As", 0.1108, 0.401, 0.0536], ["As", 0.3938, 0.1274, 0.0435], ["As", 0.1414, 0.8955, 0.0438], ["As", 0.3963, 0.6348, 0.0537], ["As", 0.6248, 0.382, 0.0406], ["As", 0.8855, 0.1188, 0.0355], ["As", 0.6236, 0.8842, 0.037], ["As", 0.8676, 0.6246, 0.0404], ["Ga", 0.0421, 0.2452, 0.0176], ["In", 0.3021, 0.9826, 0.9965], ["Ga", 0.1089, 0.7745, 0.9881], ["In", 0.2479, 0.5259, 0.014], ["Ga", 0.5339, 0.2315, 0.0057], ["In", 0.7232, 0.0249, 0.9816], ["Ga", 0.4879, 0.7543, 0.0027], ["In", 0.7387, 0.5057, 0.9886], ["B", 0.5883, 0.7713, 0.8804], ["N", 0.221, 0.2257, 0.6891], ["B", 0.8004, 0.8155, 0.6928], ["Si", 0.1825, 0.6066, 0.9162], ["O", 0.2642, 0.9104, 0.887], ["N", 0.4809, 0.4834, 0.6361], ["N", 0.0605, 0.2489, 0.8536], ["Si", 0.7929, 0.2241, 0.8477], ["B", 0.4006, 0.7837, 0.7939], ["Si", 0.6489, 0.3797, 0.524], ["Si", 0.3991, 0.4198, 0.5167], ["B", 0.7551, 0.5928, 0.6957], ["Si", 0.1758, 0.6718, 0.558], ["N", 0.0428, 0.3531, 0.5684], ["N", 0.0555, 0.6791, 0.5291], ["N", 0.8568, 0.4059, 0.61], ["N", 0.6965, 0.8733, 0.524], ["O", 0.014, 0.8804, 0.6119], ["O", 0.0833, 0.0423, 0.8809], ["N", 0.3622, 0.8284, 0.9771], ["N", 0.8064, 0.7033, 0.7111], ["Si", 0.6187, 0.0023, 0.5189], ["Si", 0.9965, 0.2187, 0.5748], ["N", 0.0499, 0.7507, 0.7554], ["Si", 0.3385, 0.7107, 0.9507], ["O", 0.0673, 0.024, 0.6859], ["N", 0.7491, 0.0632, 0.5062], ["N", 0.9623, 0.7481, 0.9665], ["O", 0.0894, 0.2345, 0.4719], ["N", 0.0136, 0.5066, 0.6239], ["N", 0.5439, 0.0798, 0.8908], ["N", 0.5283, 0.3793, 0.4974], ["O", 0.7114, 0.8831, 0.679], ["N", 0.2404, 0.9045, 0.7513], ["N", 0.0498, 0.6126, 0.8974], ["B", 0.528, 0.3972, 0.886], ["O", 0.9836, 0.6914, 0.823], ["Si", 0.5494, 0.9373, 0.9027], ["N", 0.2718, 0.7694, 0.5429], ["Si", 0.2064, 0.0599, 0.5883], ["N", 0.1995, 0.7106, 0.4783], ["B", 0.3123, 0.2464, 0.7156], ["N", 0.3239, 0.808, 0.8215], ["N", 0.6649, 0.8479, 0.8995], ["B", 0.4155, 0.9236, 0.5045], ["B", 0.7211, 0.9988, 0.6835], ["O", 0.3214, 0.2763, 0.9263], ["B", 0.424, 0.4408, 0.7276], ["O", 0.2924, 0.01, 0.6867], ["Si", 0.1829, 0.0877, 0.6759], ["N", 0.4721, 0.7702, 0.7638], ["Si", 0.5361, 0.1718, 0.8502], ["B", 0.0848, 0.1572, 0.8812], ["Si", 0.1772, 0.7856, 0.7282], ["Si", 0.1449, 0.5569, 0.6177], ["Si", 0.2789, 0.6679, 0.6778], ["Si", 0.5204, 0.4475, 0.588], ["N", 0.9047, 0.5446, 0.5586], ["Si", 0.9076, 0.7711, 0.7408], ["N", 0.9309, 0.9418, 0.5465], ["N", 0.6319, 0.4391, 0.8674], ["B", 0.3236, 0.8582, 0.5711], ["N", 0.4315, 0.1448, 0.815], ["N", 0.3397, 0.1228, 0.5753], ["O", 0.3488, 0.458, 0.4723], ["Si", 0.6131, 0.206, 0.573], ["Si", 0.3383, 0.0067, 0.7321], ["N", 0.4724, 0.4615, 0.9177], ["O", 0.6528, 0.625, 0.6734], ["N", 0.3895, 0.9433, 0.5448], ["B", 0.4384, 0.1646, 0.7733], ["B", 0.7917, 0.1632, 0.5258], ["Si", 0.6559, 0.2396, 0.7791], ["N", 0.8419, 0.5793, 0.8819], ["N", 0.6529, 0.5641, 0.9376], ["N", 0.4289, 0.6767, 0.6806], ["O", 0.1783, 0.2341, 0.9917], ["O", 0.7367, 0.4767, 0.503], ["N", 0.7138, 0.4835, 0.7221], ["B", 0.9546, 0.6568, 0.5523], ["N", 0.1808, 0.783, 0.6754], ["N", 0.4629, 0.6399, 0.9601], ["Si", 0.7503, 0.1794, 0.7016], ["N", 0.5103, 0.9828, 0.4855], ["Si", 0.9406, 0.0061, 0.7033], ["B", 0.2735, 0.7777, 0.5017], ["N", 0.6264, 0.3798, 0.7914], ["N", 0.5528, 0.0784, 0.5578], ["N", 0.7749, 0.2096, 0.7511], ["Si", 0.8244, 0.9344, 0.5104], ["O", 0.9515, 0.0601, 0.7478], ["N", 0.3431, 0.1583, 0.7442], ["Si", 0.6279, 0.4972, 0.7607], ["B", 0.0415, 0.3075, 0.8908], ["N", 0.2302, 0.9192, 0.5981], ["Si", 0.7978, 0.8928, 0.8857], ["B", 0.922, 0.6422, 0.9803], ["N", 0.304, 0.3195, 0.625], ["Si", 0.1997, 0.1935, 0.9471], ["N", 0.6571, 0.6096, 0.7887], ["N", 0.2494, 0.5389, 0.6546], ["N", 0.7143, 0.6597, 0.5266], ["O", 0.4323, 0.5037, 0.5548], ["O", 0.8806, 0.8967, 0.468], ["N", 0.4738, 0.2902, 0.8744], ["B", 0.047, 0.7634, 0.7988], ["Si", 0.9014, 0.1682, 0.7707], ["Si", 0.9416, 0.5207, 0.9135], ["Si", 0.3512, 0.431, 0.6535], ["O", 0.795, 0.3602, 0.8337], ["N", 0.6373, 0.0811, 0.6976], ["N", 0.5004, 0.2998, 0.5805], ["N", 0.7059, 0.2522, 0.5346], ["N", 0.1901, 0.5273, 0.5689], ["B", 0.6831, 0.3962, 0.8305], ["B", 0.9027, 0.4841, 0.6402], ["Si", 0.9452, 0.6821, 0.8688], ["O", 0.8468, 0.8244, 0.7806], ["N", 0.2733, 0.6707, 0.7304], ["O", 0.2323, 0.4756, 0.9182], ["N", 0.3704, 0.3636, 0.7053], ["N", 0.2025, 0.6511, 0.9668], ["B", 0.5569, 0.0765, 0.7287], ["N", 0.6477, 0.8956, 0.7815], ["O", 0.5426, 0.7645, 0.5476], ["N", 0.5477, 0.1779, 0.7539], ["Si", 0.1591, 0.4062, 0.5435], ["Si", 0.3465, 0.4174, 0.9378], ["O", 0.7003, 0.2088, 0.6104], ["N", 0.4826, 0.9758, 0.7387], ["Si", 0.4204, 0.6671, 0.7315], ["B", 0.2343, 0.2393, 0.6459], ["N", 0.4767, 0.8259, 0.8825], ["O", 0.1135, 0.419, 0.4969], ["Si", 0.5347, 0.6183, 0.6516], ["N", 0.6096, 0.6056, 0.4619], ["B", 0.3677, 0.2449, 0.888], ["Si", 0.1419, 0.8297, 0.6254], ["N", 0.6534, 0.4608, 0.5688], ["N", 0.1831, 0.14, 0.6296], ["N", 0.7741, 0.3015, 0.6765], ["B", 0.9959, 0.2281, 0.8185], ["Si", 0.2207, 0.916, 0.8015], ["O", 0.9786, 0.3958, 0.9012], ["O", 0.3034, 0.166, 0.8703], ["N", 0.6626, 0.1858, 0.8275], ["B", 0.5489, 0.8878, 0.7612], ["N", 0.0822, 0.0996, 0.5637], ["O", 0.3499, 0.8498, 0.4814], ["B", 0.0374, 0.3345, 0.4791], ["Si", 0.7642, 0.5435, 0.5526], ["N", 0.2913, 0.6937, 0.901], ["O", 0.0852, 0.8708, 0.9334], ["B", 0.4295, 0.0503, 0.5607], ["N", 0.8945, 0.1557, 0.8211], ["B", 0.7543, 0.8775, 0.7988], ["N", 0.8368, 0.5094, 0.6741], ["B", 0.5288, 0.5576, 0.9391], ["B", 0.8145, 0.1076, 0.9089], ["B", 0.9805, 0.8082, 0.9303], ["N", 0.6239, 0.6661, 0.8629], ["N", 0.9064, 0.158, 0.5391], ["N", 0.9144, 0.8066, 0.8937], ["Si", 0.8134, 0.279, 0.627], ["N", 0.4783, 0.5288, 0.7442], ["N", 0.826, 0.0667, 0.6816], ["Si", 0.6978, 0.5583, 0.8897], ["N", 0.8099, 0.2112, 0.8963], ["N", 0.2434, 0.0423, 0.8168], ["O", 0.5372, 0.9831, 0.949], ["N", 0.6054, 0.1736, 0.9618], ["B", 0.6519, 0.7652, 0.534], ["N", 0.2929, 0.3344, 0.5387], ["N", 0.9068, 0.5361, 0.962], ["B", 0.9778, 0.0559, 0.547], ["O", 0.5582, 0.6771, 0.6089], ["O", 0.0192, 0.6347, 0.4585], ["O", 0.4026, 0.7977, 0.598], ["N", 0.2253, 0.0545, 0.9458], ["B", 0.3208, 0.1143, 0.8323], ["N", 0.1497, 0.6987, 0.6065], ["O", 0.1083, 0.8465, 0.8171], ["B", 0.6344, 0.6448, 0.8232], ["B", 0.6805, 0.5883, 0.4944], ["B", 0.0876, 0.6712, 0.4881], ["Si", 0.3372, 0.8028, 0.8723], ["Si", 0.1648, 0.9714, 0.9111], ["B", 0.4971, 0.7477, 0.5848], ["B", 0.9553, 0.857, 0.5773], ["N", 0.0937, 0.2262, 0.9174], ["B", 0.7747, 0.4193, 0.6923], ["O", 0.9092, 0.7491, 0.5725], ["Si", 0.3569, 0.2662, 0.5793], ["O", 0.349, 0.4116, 0.9845], ["N", 0.9301, 0.3787, 0.4648], ["O", 0.7832, 0.9141, 0.8385], ["N", 0.8127, 0.9998, 0.9224], ["O", 0.9257, 0.2008, 0.6164], ["B", 0.9606, 0.4463, 0.5866], ["O", 0.0117, 0.2567, 0.7795], ["N", 0.9085, 0.8685, 0.7033], ["B", 0.5565, 0.0969, 0.9343]]}, "structure_after_r2scan": {"lattice_angstrom": [[11.782, 0.0, 0.0], [0.0, 11.782, 0.0], [0.0, 0.0, 33.781]], "sites_fractional": [["Ga", 0.9644, 0.9568, 0.4299], ["In", 0.24, 0.3044, 0.4508], ["Ga", 0.9746, 0.5025, 0.4345], ["In", 0.2504, 0.7259, 0.4235], ["Ga", 0.492, 0.9999, 0.432], ["In", 0.8029, 0.2805, 0.4367], ["Ga", 0.5176, 0.4677, 0.451], ["In", 0.7017, 0.7207, 0.4306], ["As", 0.1201, 0.3933, 0.3914], ["As", 0.3699, 0.1426, 0.4014], ["As", 0.1103, 0.8657, 0.39], ["As", 0.4081, 0.6125, 0.392], ["As", 0.6186, 0.3571, 0.3977], ["As", 0.8928, 0.1209, 0.3936], ["As", 0.6071, 0.8791, 0.3895], ["As", 0.8643, 0.625, 0.3893], ["Ga", 0.0126, 0.2561, 0.35], ["In", 0.2509, 0.0069, 0.3515], ["Ga", 0.991, 0.742, 0.3474], ["In", 0.2586, 0.5074, 0.348], ["Ga", 0.4973, 0.2441, 0.3514], ["In", 0.7524, 0.0034, 0.3487], ["Ga", 0.4949, 0.7463, 0.3468], ["In", 0.7372, 0.489, 0.3487], ["As", 0.1151, 0.125, 0.3052], ["As", 0.385, 0.375, 0.3052], ["As", 0.1151, 0.625, 0.3052], ["As", 0.385, 0.875, 0.3052], ["As", 0.6151, 0.125, 0.3052], ["As", 0.885, 0.375, 0.3052], ["As", 0.6151, 0.625, 0.3052], ["As", 0.885, 0.875, 0.3052], ["Ga", 0.0, 0.0, 0.2616], ["In", 0.25, 0.25, 0.2616], ["Ga", 0.0, 0.5, 0.2616], ["In", 0.25, 0.75, 0.2616], ["Ga", 0.5, 0.0, 0.2616], ["In", 0.75, 0.25, 0.2616], ["Ga", 0.5, 0.5, 0.2616], ["In", 0.75, 0.75, 0.2616], ["As", 0.1151, 0.375, 0.218], ["As", 0.385, 0.125, 0.218], ["As", 0.1151, 0.875, 0.218], ["As", 0.385, 0.625, 0.218], ["As", 0.6151, 0.375, 0.218], ["As", 0.885, 0.125, 0.218], ["As", 0.6151, 0.875, 0.218], ["As", 0.885, 0.625, 0.218], ["Ga", 0.0, 0.25, 0.1744], ["In", 0.25, 0.0, 0.1744], ["Ga", 0.0, 0.75, 0.1744], ["In", 0.25, 0.5, 0.1744], ["Ga", 0.5, 0.25, 0.1744], ["In", 0.75, 0.0, 0.1744], ["Ga", 0.5, 0.75, 0.1744], ["In", 0.75, 0.5, 0.1744], ["As", 0.1151, 0.125, 0.1308], ["As", 0.385, 0.375, 0.1308], ["As", 0.1151, 0.625, 0.1308], ["As", 0.385, 0.875, 0.1308], ["As", 0.6151, 0.125, 0.1308], ["As", 0.885, 0.375, 0.1308], ["As", 0.6151, 0.625, 0.1308], ["As", 0.885, 0.875, 0.1308], ["Ga", 0.9974, 0.9977, 0.0849], ["In", 0.2518, 0.2495, 0.0871], ["Ga", 0.9817, 0.5136, 0.0894], ["In", 0.2481, 0.7537, 0.0899], ["Ga", 0.5053, 0.9962, 0.0859], ["In", 0.7573, 0.2461, 0.0845], ["Ga", 0.507, 0.4928, 0.0893], ["In", 0.7478, 0.7561, 0.0849], ["As", 0.1097, 0.397, 0.0526], ["As", 0.3905, 0.1225, 0.0434], ["As", 0.138, 0.8901, 0.0435], ["As", 0.3963, 0.6298, 0.0544], ["As", 0.6224, 0.3778, 0.0405], ["As", 0.883, 0.115, 0.0349], ["As", 0.6216, 0.8794, 0.0366], ["As", 0.8659, 0.6188, 0.0421], ["Ga", 0.0371, 0.2433, 0.0153], ["In", 0.3022, 0.9744, 0.996], ["Ga", 0.1031, 0.7661, 0.9889], ["In", 0.2503, 0.5199, 0.0139], ["Ga", 0.5274, 0.2297, 0.0048], ["In", 0.7181, 0.0193, 0.9816], ["Ga", 0.4874, 0.7451, 0.0024], ["In", 0.7348, 0.5008, 0.9882], ["B", 0.5835, 0.761, 0.8814], ["N", 0.2168, 0.2108, 0.6894], ["B", 0.7956, 0.8002, 0.6941], ["Si", 0.1775, 0.596, 0.9176], ["O", 0.2588, 0.8973, 0.8888], ["N", 0.4768, 0.4678, 0.6367], ["N", 0.0527, 0.2381, 0.8555], ["Si", 0.7875, 0.2099, 0.8488], ["B", 0.3941, 0.7711, 0.7945], ["Si", 0.6459, 0.3644, 0.5255], ["Si", 0.3974, 0.4052, 0.5174], ["B", 0.7509, 0.5762, 0.6968], ["Si", 0.1744, 0.6545, 0.559], ["N", 0.039, 0.3363, 0.5683], ["N", 0.0546, 0.6633, 0.5298], ["N", 0.8528, 0.3894, 0.6104], ["N", 0.6923, 0.8551, 0.5206], ["O", 0.0108, 0.8645, 0.6114], ["O", 0.0768, 0.0316, 0.8824], ["N", 0.3605, 0.8186, 0.978], ["N", 0.802, 0.6869, 0.7121], ["Si", 0.614, 0.9863, 0.5185], ["Si", 0.9924, 0.2021, 0.575], ["N", 0.0446, 0.7365, 0.7566], ["Si", 0.3345, 0.7017, 0.9512], ["O", 0.0628, 0.0086, 0.6863], ["N", 0.7445, 0.0482, 0.5061], ["N", 0.9567, 0.7402, 0.9675], ["O", 0.0851, 0.2241, 0.4681], ["N", 0.011, 0.488, 0.6248], ["N", 0.5372, 0.068, 0.8921], ["N", 0.5274, 0.3687, 0.4976], ["O", 0.7066, 0.867, 0.68], ["N", 0.2348, 0.8904, 0.7521], ["N", 0.045, 0.6009, 0.8987], ["B", 0.5232, 0.3868, 0.8862], ["O", 0.9791, 0.6788, 0.8241], ["Si", 0.544, 0.9257, 0.9047], ["N", 0.2716, 0.7507, 0.5436], ["Si", 0.2025, 0.0428, 0.5886], ["N", 0.1995, 0.6912, 0.4789], ["B", 0.3074, 0.2313, 0.7161], ["N", 0.3178, 0.7961, 0.8224], ["N", 0.6592, 0.8361, 0.9021], ["B", 0.4108, 0.9083, 0.5043], ["B", 0.7167, 0.9826, 0.685], ["O", 0.3167, 0.266, 0.9275], ["B", 0.4207, 0.4243, 0.7281], ["O", 0.2883, 0.9953, 0.6873], ["Si", 0.1785, 0.0731, 0.6766], ["N", 0.466, 0.7551, 0.7648], ["Si", 0.5303, 0.1598, 0.8509], ["B", 0.0775, 0.1464, 0.8828], ["Si", 0.1716, 0.7706, 0.7291], ["Si", 0.1415, 0.5405, 0.6189], ["Si", 0.2743, 0.6518, 0.679], ["Si", 0.517, 0.4318, 0.5891], ["N", 0.903, 0.5294, 0.5594], ["Si", 0.9023, 0.7557, 0.7419], ["N", 0.9269, 0.926, 0.5459], ["N", 0.626, 0.4292, 0.8676], ["B", 0.3213, 0.8415, 0.5716], ["N", 0.4255, 0.1325, 0.8159], ["N", 0.3355, 0.1066, 0.5749], ["O", 0.348, 0.4459, 0.4727], ["Si", 0.6092, 0.1882, 0.5736], ["Si", 0.3329, 0.9923, 0.7331], ["N", 0.4667, 0.4517, 0.9179], ["O", 0.6493, 0.6063, 0.674], ["N", 0.3852, 0.9274, 0.5443], ["B", 0.433, 0.1508, 0.774], ["B", 0.7874, 0.1476, 0.5263], ["Si", 0.6512, 0.2247, 0.7799], ["N", 0.8374, 0.5683, 0.8829], ["N", 0.647, 0.5537, 0.9375], ["N", 0.4246, 0.66, 0.6817], ["O", 0.1771, 0.2255, 0.9925], ["O", 0.7358, 0.4597, 0.5044], ["N", 0.7107, 0.4662, 0.7231], ["B", 0.9523, 0.6416, 0.5527], ["N", 0.1756, 0.7666, 0.6761], ["N", 0.4588, 0.6295, 0.9608], ["Si", 0.7457, 0.1634, 0.7026], ["N", 0.5045, 0.9693, 0.4849], ["Si", 0.9364, 0.9912, 0.7043], ["B", 0.2737, 0.7577, 0.5026], ["N", 0.6224, 0.3649, 0.7925], ["N", 0.5489, 0.0609, 0.5578], ["N", 0.771, 0.1942, 0.7521], ["Si", 0.8208, 0.9203, 0.51], ["O", 0.9486, 0.0468, 0.7484], ["N", 0.338, 0.144, 0.7451], ["Si", 0.6236, 0.4816, 0.7616], ["B", 0.0343, 0.2957, 0.8926], ["N", 0.2267, 0.902, 0.598], ["Si", 0.7916, 0.8806, 0.8869], ["B", 0.9181, 0.634, 0.9807], ["N", 0.3005, 0.3032, 0.6251], ["Si", 0.1957, 0.1837, 0.9478], ["N", 0.6543, 0.594, 0.7895], ["N", 0.2459, 0.5227, 0.6555], ["N", 0.7125, 0.643, 0.5273], ["O", 0.4295, 0.488, 0.5555], ["O", 0.8754, 0.8868, 0.4661], ["N", 0.4697, 0.2788, 0.8756], ["B", 0.0419, 0.7512, 0.7997], ["Si", 0.8977, 0.1535, 0.7719], ["Si", 0.9368, 0.5096, 0.9144], ["Si", 0.3477, 0.4144, 0.6543], ["O", 0.789, 0.3457, 0.8353], ["N", 0.6326, 0.0654, 0.6988], ["N", 0.4975, 0.2839, 0.5801], ["N", 0.7006, 0.2359, 0.5347], ["N", 0.1863, 0.5104, 0.5697], ["B", 0.6782, 0.3832, 0.8312], ["B", 0.9005, 0.4661, 0.6413], ["Si", 0.9407, 0.671, 0.8696], ["O", 0.8417, 0.8103, 0.7816], ["N", 0.2682, 0.656, 0.7314], ["O", 0.2268, 0.4649, 0.9211], ["N", 0.367, 0.3479, 0.7054], ["N", 0.1982, 0.6436, 0.968], ["B", 0.5516, 0.0621, 0.7297], ["N", 0.6418, 0.8805, 0.7824], ["O", 0.5423, 0.7507, 0.5489], ["N", 0.5424, 0.1641, 0.7548], ["Si", 0.1554, 0.3902, 0.5441], ["Si", 0.343, 0.4065, 0.9389], ["O", 0.6977, 0.1911, 0.6104], ["N", 0.4772, 0.9617, 0.7397], ["Si", 0.4149, 0.6505, 0.7326], ["B", 0.2307, 0.223, 0.6462], ["N", 0.4712, 0.8156, 0.8839], ["O", 0.1127, 0.4042, 0.4967], ["Si", 0.5307, 0.6023, 0.6526], ["N", 0.6196, 0.5913, 0.4607], ["B", 0.3631, 0.2342, 0.8887], ["Si", 0.1382, 0.8132, 0.6261], ["N", 0.6497, 0.4454, 0.5697], ["N", 0.1797, 0.123, 0.6298], ["N", 0.7694, 0.2854, 0.677], ["B", 0.9908, 0.2146, 0.82], ["Si", 0.215, 0.9034, 0.8024], ["O", 0.9714, 0.3832, 0.9044], ["O", 0.2971, 0.1572, 0.8711], ["N", 0.6578, 0.1704, 0.8286], ["B", 0.5428, 0.8735, 0.762], ["N", 0.0786, 0.0834, 0.5633], ["O", 0.3477, 0.8314, 0.4813], ["B", 0.0351, 0.324, 0.4778], ["Si", 0.7621, 0.5274, 0.5544], ["N", 0.2871, 0.6812, 0.9018], ["O", 0.0799, 0.8619, 0.9347], ["B", 0.4251, 0.0341, 0.5604], ["N", 0.8894, 0.1424, 0.8222], ["B", 0.7478, 0.8627, 0.7994], ["N", 0.8342, 0.4932, 0.6748], ["B", 0.523, 0.5468, 0.9392], ["B", 0.8126, 0.0956, 0.9101], ["B", 0.9749, 0.7999, 0.931], ["N", 0.6193, 0.6577, 0.8629], ["N", 0.9025, 0.1427, 0.539], ["N", 0.9099, 0.7959, 0.8947], ["Si", 0.8099, 0.2624, 0.6278], ["N", 0.4744, 0.5125, 0.745], ["N", 0.8216, 0.0512, 0.6825], ["Si", 0.6924, 0.5485, 0.8893], ["N", 0.8074, 0.199, 0.8975], ["N", 0.238, 0.0291, 0.8184], ["O", 0.5323, 0.9741, 0.951], ["N", 0.5986, 0.1672, 0.9619], ["B", 0.6496, 0.7485, 0.5341], ["N", 0.2903, 0.3181, 0.5381], ["N", 0.9031, 0.5268, 0.9632], ["B", 0.9739, 0.0402, 0.5469], ["O", 0.5558, 0.6616, 0.6099], ["O", 0.0128, 0.6323, 0.4588], ["O", 0.401, 0.784, 0.5985], ["N", 0.2218, 0.0449, 0.9464], ["B", 0.3149, 0.1024, 0.8331], ["N", 0.1463, 0.6821, 0.6071], ["O", 0.1018, 0.8352, 0.8179], ["B", 0.6284, 0.6343, 0.8232], ["B", 0.6844, 0.5718, 0.4949], ["B", 0.0856, 0.6584, 0.489], ["Si", 0.3321, 0.7914, 0.873], ["Si", 0.1598, 0.9612, 0.9119], ["B", 0.4957, 0.733, 0.5859], ["B", 0.9519, 0.8411, 0.577], ["N", 0.0865, 0.2147, 0.9194], ["B", 0.7709, 0.4031, 0.693], ["O", 0.9053, 0.7338, 0.5719], ["Si", 0.3535, 0.2497, 0.5797], ["O", 0.35, 0.4011, 0.9857], ["N", 0.9298, 0.3723, 0.4634], ["O", 0.776, 0.8984, 0.8398], ["N", 0.8076, 0.9881, 0.924], ["O", 0.9221, 0.1845, 0.6167], ["B", 0.9577, 0.4302, 0.5874], ["O", 0.0081, 0.242, 0.7808], ["N", 0.9039, 0.8535, 0.7047], ["B", 0.5499, 0.0879, 0.9351]]}, "definitions": "The barrier for holes is the channel's valence edge less the insulator's, and that for electrons is the insulator's conduction edge less the channel's. By our own rule, the glass's valence edge passes over one filled level for every 20 anions, which in oxides usually puts it 0.2 to 0.7 eV under the highest, and with nitrogen can put it further. Its conduction edge passes over up to as many empty levels that are spread over fewer than ten atoms.", "notes_on_the_results": {"why_null": "Most of this design's stacks have no gap, so charge can cross their interfaces and pin the line-up. The mean barriers are left null, as are those of each stack with no gap."}, "run_times": ["r²SCAN and HSE06 on the channel's crystal in our DFT code (8 atoms): 279 s on 16 vCPUs (AMD EPYC).", "melt, quench and vibrations of the glass with PET-MAD, 6 runs (138 atoms): 3,521 to 3,657 s each on 4 vCPUs (AMD EPYC).", "r²SCAN relaxation of the glass in our DFT code, with no result, 2 runs: 239 to 408 s each on 16 vCPUs (AMD EPYC, Intel Xeon).", "r²SCAN relaxation of the glass in our DFT code, 4 runs (138 atoms): 131 to 384 s each on 16 vCPUs (AMD EPYC, Intel Xeon).", "levels of the glass in our DFT code, once with HSE06 and twice with dielectric-dependent PBE0, 4 runs (138 atoms): 196 to 480 s each on 16 vCPUs (AMD EPYC, Intel Xeon).", "melt and quench of the insulator on the channel with PET-MAD, 10 runs (290 atoms): 763 to 4,277 s each on 16 vCPUs (AMD EPYC, Intel Xeon).", "r²SCAN relaxation of the stack in our DFT code, 10 runs (290 atoms): 291 to 980 s each on 16 vCPUs (AMD EPYC, Intel Xeon)."]}